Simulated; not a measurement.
{"series": "The ions of MoFX, in the gas", "what_changes": "the ligand X", "about": "These values are gathered from the members' own records, and the series may have further members that aren't given here. A pair of members is compared in the methods that have both. The methods disagree on it if two put it in opposite orders, each by more than any stated margin, and it's otherwise too close to tell if one is within that margin. Signs are counted likewise. A percentage is null where the mean size is within the margin. Agreement between methods doesn't show that they're right.", "quantities": [{"quantity": "the vertical ionisation energy, in eV", "methods_and_checks": ["Single points in PySCF, in a triple-zeta basis with diffuse functions (quadruple zeta for CCSD(T)), on ωB97X-D3(BJ) structures, with a shared spin–orbit shift and, unless the value is vertical, zero-point energy. A member may never have been made. The check that follows covers only the members that are marked as within it. On 24 measured vertical ionisation energies of transition metals' compounds (d⁰ and d¹⁰ halides and oxides, metallocenes and two carbonyls), ωB97M-V is off by a mean of 0.22 eV (2.3%), which passes the limit of 5% that was set beforehand, as do its trends."], "members": [{"member": "MoCpF (X = Cp)", "ωB97M-V": 6.82, "PBE0-D3(BJ)": 6.71, "r²SCAN-D4": 6.69, "B2GP-PLYP-D3(BJ)": 6.8, "CCSD(T)": 6.83}, {"member": "MoHF (X = H)", "ωB97M-V": 8.53, "PBE0-D3(BJ)": 8.67, "r²SCAN-D4": 8.78, "B2GP-PLYP-D3(BJ)": 8.6, "CCSD(T)": 8.66}, {"member": "MoMeF (X = Me)", "ωB97M-V": 8.04, "PBE0-D3(BJ)": 8.16, "r²SCAN-D4": 8.26, "B2GP-PLYP-D3(BJ)": 8.13, "CCSD(T)": 8.21}, {"member": "MoF2 (X = F)", "ωB97M-V": 8.83, "PBE0-D3(BJ)": 8.97, "r²SCAN-D4": 9.04, "B2GP-PLYP-D3(BJ)": 8.9, "CCSD(T)": 8.99}, {"member": "MoFCl (X = Cl)", "note": "In r²SCAN-D4, MoFCl⁺ at the neutral's structure slid away from the electronic state that it started in.", "ωB97M-V": 8.89, "PBE0-D3(BJ)": 8.97, "r²SCAN-D4": 8.83, "B2GP-PLYP-D3(BJ)": 8.93, "CCSD(T)": 9.02}, {"member": "MoF(NH2) (X = NH2, amido)", "ωB97M-V": 7.96, "PBE0-D3(BJ)": 8.07, "r²SCAN-D4": 8.15, "B2GP-PLYP-D3(BJ)": 8.04, "CCSD(T)": 8.11}, {"member": "MoF(OH) (X = OH, hydroxo)", "ωB97M-V": 8.25, "PBE0-D3(BJ)": 8.36, "r²SCAN-D4": 8.34, "B2GP-PLYP-D3(BJ)": 8.3, "CCSD(T)": 8.39}], "agreement": {"margin": 0.05, "all methods": {"on_each_member's_sign": {"agree": 7, "disagree": 0}, "on_each_pair's_order": {"agree": 19, "disagree": 1, "too_close_to_tell": 1}}, "PBE0-D3(BJ) against ωB97M-V": {"on_each_member's_sign": {"agree": 7, "disagree": 0}, "on_each_pair's_order": {"agree": 20, "disagree": 0, "too_close_to_tell": 1}, "mean_difference": 0.0843, "mean_absolute_difference_as_percent_of_the_mean_size": 1.4, "mean_absolute_difference_in_changes_between_members_as_percent_of_their_mean_size": 10.4}, "r²SCAN-D4 against ωB97M-V": {"on_each_member's_sign": {"agree": 7, "disagree": 0}, "on_each_pair's_order": {"agree": 19, "disagree": 1, "too_close_to_tell": 1}, "mean_difference": 0.11, "mean_absolute_difference_as_percent_of_the_mean_size": 2.0, "mean_absolute_difference_in_changes_between_members_as_percent_of_their_mean_size": 21.6}, "B2GP-PLYP-D3(BJ) against ωB97M-V": {"on_each_member's_sign": {"agree": 7, "disagree": 0}, "on_each_pair's_order": {"agree": 20, "disagree": 0, "too_close_to_tell": 1}, "mean_difference": 0.0543, "mean_absolute_difference_as_percent_of_the_mean_size": 0.7, "mean_absolute_difference_in_changes_between_members_as_percent_of_their_mean_size": 5.1}, "CCSD(T) against ωB97M-V": {"on_each_member's_sign": {"agree": 7, "disagree": 0}, "on_each_pair's_order": {"agree": 20, "disagree": 0, "too_close_to_tell": 1}, "mean_difference": 0.127, "mean_absolute_difference_as_percent_of_the_mean_size": 1.6, "mean_absolute_difference_in_changes_between_members_as_percent_of_their_mean_size": 6.6}}}, {"quantity": "the adiabatic ionisation energy, in eV", "methods_and_checks": ["Single points in PySCF, in a triple-zeta basis with diffuse functions (quadruple zeta for CCSD(T)), on ωB97X-D3(BJ) structures, with a shared spin–orbit shift and, unless the value is vertical, zero-point energy. A member may never have been made. Each ion has the lowest form that any start reached. Other isomers weren't searched for, and may lie lower. The check that follows covers only the members that are marked as within it. On 23 measured adiabatic ionisation energies of transition metals' compounds (small oxides, carbonyls, Cp compounds and three monofluorides), ωB97M-V is off by a mean of 0.22 eV (2.9%), which passes the limit of 5% that was set beforehand, as do its trends."], "members": [{"member": "MoCpF (X = Cp)", "ωB97M-V": 6.69, "PBE0-D3(BJ)": 6.58, "r²SCAN-D4": 6.55, "B2GP-PLYP-D3(BJ)": 6.66, "CCSD(T)": 6.69}, {"member": "MoHF (X = H)", "ωB97M-V": 8.45, "PBE0-D3(BJ)": 8.57, "r²SCAN-D4": 8.7, "B2GP-PLYP-D3(BJ)": 8.52, "CCSD(T)": 8.59}, {"member": "MoMeF (X = Me)", "ωB97M-V": 7.93, "PBE0-D3(BJ)": 8.03, "r²SCAN-D4": 8.14, "B2GP-PLYP-D3(BJ)": 8.01, "CCSD(T)": 8.11}, {"member": "MoF2 (X = F)", "ωB97M-V": 8.67, "PBE0-D3(BJ)": 8.78, "r²SCAN-D4": 8.89, "B2GP-PLYP-D3(BJ)": 8.75, "CCSD(T)": 8.84}, {"member": "MoFCl (X = Cl)", "ωB97M-V": 8.75, "PBE0-D3(BJ)": 8.74, "r²SCAN-D4": 8.64, "B2GP-PLYP-D3(BJ)": 8.67, "CCSD(T)": 8.71}, {"member": "MoF(NH2) (X = NH2, amido)", "ωB97M-V": 7.69, "PBE0-D3(BJ)": 7.71, "r²SCAN-D4": 7.63, "B2GP-PLYP-D3(BJ)": 7.7, "CCSD(T)": 7.75}, {"member": "MoF(OH) (X = OH, hydroxo)", "ωB97M-V": 7.86, "PBE0-D3(BJ)": 7.9, "r²SCAN-D4": 7.82, "B2GP-PLYP-D3(BJ)": 7.8, "CCSD(T)": 7.84}], "agreement": {"margin": 0.05, "all methods": {"on_each_member's_sign": {"agree": 7, "disagree": 0}, "on_each_pair's_order": {"agree": 19, "disagree": 2}}, "PBE0-D3(BJ) against ωB97M-V": {"on_each_member's_sign": {"agree": 7, "disagree": 0}, "on_each_pair's_order": {"agree": 20, "disagree": 0, "too_close_to_tell": 1}, "mean_difference": 0.0386, "mean_absolute_difference_as_percent_of_the_mean_size": 0.9, "mean_absolute_difference_in_changes_between_members_as_percent_of_their_mean_size": 11.6}, "r²SCAN-D4 against ωB97M-V": {"on_each_member's_sign": {"agree": 7, "disagree": 0}, "on_each_pair's_order": {"agree": 19, "disagree": 2}, "mean_difference": 0.0471, "mean_absolute_difference_as_percent_of_the_mean_size": 1.8, "mean_absolute_difference_in_changes_between_members_as_percent_of_their_mean_size": 24.1}, "B2GP-PLYP-D3(BJ) against ωB97M-V": {"on_each_member's_sign": {"agree": 7, "disagree": 0}, "on_each_pair's_order": {"agree": 20, "disagree": 1}, "mean_difference": 0.01, "mean_absolute_difference_as_percent_of_the_mean_size": 0.7, "mean_absolute_difference_in_changes_between_members_as_percent_of_their_mean_size": 9.9}, "CCSD(T) against ωB97M-V": {"on_each_member's_sign": {"agree": 7, "disagree": 0}, "on_each_pair's_order": {"agree": 20, "disagree": 1}, "mean_difference": 0.07, "mean_absolute_difference_as_percent_of_the_mean_size": 1.1, "mean_absolute_difference_in_changes_between_members_as_percent_of_their_mean_size": 13.5}}}, {"quantity": "the adiabatic electron affinity, in eV", "methods_and_checks": ["Single points in PySCF, in a triple-zeta basis with diffuse functions (quadruple zeta for CCSD(T)), on ωB97X-D3(BJ) structures, with a shared spin–orbit shift and, unless the value is vertical, zero-point energy. A member may never have been made. Each ion has the lowest form that any start reached. Other isomers weren't searched for, and may lie lower. The check that follows covers only the members that are marked as within it. On 36 measured adiabatic electron affinities of transition metals' compounds (mostly oxides and carbonyls, with only two halides), ωB97M-V is off by a mean of 0.20 eV (9.8%), which passes the limit of 12% that was set beforehand, as do its trends."], "members": [{"member": "MoCpF (X = Cp)", "note": "In the reference determinant of B2GP-PLYP-D3(BJ), MoCpF⁻ is a mixture of spins (⟨S²⟩ is 0.96, against 0.75 for a pure doublet), which makes B2GP-PLYP-D3(BJ) less sure.", "ωB97M-V": 0.54, "PBE0-D3(BJ)": 0.39, "r²SCAN-D4": 0.43, "B2GP-PLYP-D3(BJ)": 0.61, "CCSD(T)": 0.7}, {"member": "MoHF (X = H)", "ωB97M-V": 1.21, "PBE0-D3(BJ)": 1.26, "r²SCAN-D4": 1.23, "B2GP-PLYP-D3(BJ)": 1.22, "CCSD(T)": 1.34}, {"member": "MoMeF (X = Me)", "note": "The quartet of MoMeF⁻ lies too close to its sextet to be sure of its spin.", "ωB97M-V": 0.93, "PBE0-D3(BJ)": 0.96, "r²SCAN-D4": 0.88, "B2GP-PLYP-D3(BJ)": 0.95, "CCSD(T)": 1.07}, {"member": "MoF2 (X = F)", "note": "The quartet of MoF2⁻ lies too close to its sextet to be sure of its spin.", "ωB97M-V": 1.29, "PBE0-D3(BJ)": 1.39, "r²SCAN-D4": 1.34, "B2GP-PLYP-D3(BJ)": 1.36, "CCSD(T)": 1.43}, {"member": "MoFCl (X = Cl)", "ωB97M-V": 1.84, "PBE0-D3(BJ)": 1.91, "r²SCAN-D4": 1.87, "B2GP-PLYP-D3(BJ)": 1.89, "CCSD(T)": 1.97}, {"member": "MoF(NH2) (X = NH2, amido)", "note": "The methods disagree on the spin of MoF(NH2)⁻: the sextet is lower in PBE0-D3(BJ) and r²SCAN-D4, by up to 0.07 eV. The relaxed MoF(NH2)⁻ is taken as the quartet in every method. In the reference determinant of B2GP-PLYP-D3(BJ), MoF(NH2)⁻ is a mixture of spins (⟨S²⟩ is 4.06, against 3.75 for a pure quartet), which makes B2GP-PLYP-D3(BJ) less sure.", "ωB97M-V": 0.83, "PBE0-D3(BJ)": 0.54, "r²SCAN-D4": 0.46, "B2GP-PLYP-D3(BJ)": 0.71, "CCSD(T)": 0.83}, {"member": "MoF(OH) (X = OH, hydroxo)", "note": "The methods disagree on the spin of MoF(OH)⁻: the quartet is lower in ωB97M-V, by up to 0.15 eV. The relaxed MoF(OH)⁻ is taken as the sextet in every method.", "ωB97M-V": 0.87, "PBE0-D3(BJ)": 0.95, "r²SCAN-D4": 0.9, "B2GP-PLYP-D3(BJ)": 0.93, "CCSD(T)": 1.0}], "agreement": {"margin": 0.05, "all methods": {"on_each_member's_sign": {"agree": 7, "disagree": 0}, "on_each_pair's_order": {"agree": 18, "disagree": 0, "too_close_to_tell": 3}}, "PBE0-D3(BJ) against ωB97M-V": {"on_each_member's_sign": {"agree": 7, "disagree": 0}, "on_each_pair's_order": {"agree": 19, "disagree": 0, "too_close_to_tell": 2}, "mean_difference": -0.0157, "mean_absolute_difference_as_percent_of_the_mean_size": 10.3, "mean_absolute_difference_in_changes_between_members_as_percent_of_their_mean_size": 32.4}, "r²SCAN-D4 against ωB97M-V": {"on_each_member's_sign": {"agree": 7, "disagree": 0}, "on_each_pair's_order": {"agree": 18, "disagree": 0, "too_close_to_tell": 3}, "mean_difference": -0.0571, "mean_absolute_difference_as_percent_of_the_mean_size": 8.8, "mean_absolute_difference_in_changes_between_members_as_percent_of_their_mean_size": 31.4}, "B2GP-PLYP-D3(BJ) against ωB97M-V": {"on_each_member's_sign": {"agree": 7, "disagree": 0}, "on_each_pair's_order": {"agree": 19, "disagree": 0, "too_close_to_tell": 2}, "mean_difference": 0.0229, "mean_absolute_difference_as_percent_of_the_mean_size": 5.3, "mean_absolute_difference_in_changes_between_members_as_percent_of_their_mean_size": 14.1}, "CCSD(T) against ωB97M-V": {"on_each_member's_sign": {"agree": 7, "disagree": 0}, "on_each_pair's_order": {"agree": 20, "disagree": 0, "too_close_to_tell": 1}, "mean_difference": 0.119, "mean_absolute_difference_as_percent_of_the_mean_size": 11.1, "mean_absolute_difference_in_changes_between_members_as_percent_of_their_mean_size": 9.9}}}, {"quantity": "the peak of the total cross section for ionisation by electrons, in Å²", "methods_and_checks": ["The binary-encounter-Bethe (BEB) model, on PySCF's Hartree–Fock orbitals with its threshold moved to DFT's ionisation energy, or on G₀W₀'s levels from ωB97X-D3(BJ). Both have core potentials beyond Ne. On 1 measured peak cross section of a transition metal's compound, BEB on Hartree–Fock's levels is off by 0.30 Å² (2.0%), but that is too few to judge."], "members": [{"member": "MoCpF (X = Cp)", "BEB on Hartree–Fock's levels": 16.3, "BEB on G₀W₀'s levels": 19.3}, {"member": "MoHF (X = H)", "BEB on Hartree–Fock's levels": 6.39, "BEB on G₀W₀'s levels": 7.59}, {"member": "MoMeF (X = Me)", "BEB on Hartree–Fock's levels": 8.97, "BEB on G₀W₀'s levels": 10.5}, {"member": "MoF2 (X = F)", "BEB on Hartree–Fock's levels": 6.38, "BEB on G₀W₀'s levels": 7.78}, {"member": "MoFCl (X = Cl)", "BEB on Hartree–Fock's levels": 8.64, "BEB on G₀W₀'s levels": 10.1}, {"member": "MoF(NH2) (X = NH2, amido)", "BEB on Hartree–Fock's levels": 8.34, "BEB on G₀W₀'s levels": 9.97}, {"member": "MoF(OH) (X = OH, hydroxo)", "BEB on Hartree–Fock's levels": 7.41, "BEB on G₀W₀'s levels": 8.96}], "agreement": {"BEB on G₀W₀'s levels against BEB on Hartree–Fock's levels": {"on_each_member's_sign": {"agree": 7, "disagree": 0}, "on_each_pair's_order": {"agree": 20, "disagree": 1}, "mean_difference": 1.68, "mean_absolute_difference_as_percent_of_the_mean_size": 18.9, "mean_absolute_difference_in_changes_between_members_as_percent_of_their_mean_size": 16.5}}}, {"quantity": "the mean static electronic polarisability, in Å³", "methods_and_checks": ["ωB97M-V without its VV10 term, in PySCF, with all electrons in x2c-TZVPPall and diffuse functions. The polarisability is the electronic part alone, from the dipole in small static fields. The check that follows covers only the members that are marked as within it. On 16 measured polarisabilities (of hydrides, halides, three metallocenes and OsO4), ωB97M-V is off by a mean of 0.31 Å³ (3.6%), which passes the limit of 6% that was set beforehand, as do its trends."], "members": [{"member": "MoCpF (X = Cp)", "ωB97M-V": 13.0}, {"member": "MoHF (X = H)", "ωB97M-V": 7.44}, {"member": "MoMeF (X = Me)", "ωB97M-V": 9.39}, {"member": "MoF2 (X = F)", "ωB97M-V": 6.54}, {"member": "MoFCl (X = Cl)", "ωB97M-V": 8.49}, {"member": "MoF(NH2) (X = NH2, amido)", "ωB97M-V": 8.53}, {"member": "MoF(OH) (X = OH, hydroxo)", "ωB97M-V": 7.54}]}]}